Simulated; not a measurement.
{"formula": "Ba2BiFeSe5", "space_group": "Pnma", "property": "relaxed structure and formation energy", "method": {"name": "r²SCAN+rVV10", "program": "dft", "known_error": "On compounds with a large volume per atom in our tests, it missed measured formation enthalpies by 0.06 eV per atom and volumes by 1.7% on average. Its competing phases and elements may have used one too. Put on one zero, their energies agreed within 0.13 meV per atom in nine of ten, but about one magnetic run in fifty ended in another state."}, "notes": ["A learned potential took the relaxation's first steps, and DFT finished it. No distortion of lower symmetry was looked for, except any that an order of spins or orbitals brings, so the crystal may be unstable against one.", "The values with spin–orbit coupling rest on a further run, with no atom moved and the spins started along c. All the others leave it out. In our tests on four compounds of Pb, formation energies lay 0.12 eV per atom below measured enthalpies on average without the coupling, and 0.03 below with it.", "The hull is built from a list of measured and predicted phases of these elements, in the same method. Most of those were relaxed by a learned potential and then loosely by DFT, which in a few left the potential's cell as it was.", "In our tests the cohesive energies of 22 transition metals missed by 0.4 eV per atom on average, and a compound carries its elements' errors in proportion.", "Without spin–orbit coupling, which lowers free atoms of Tl, Pb, Bi and Po, the cohesive energy is too high.", "A label such as Se1 counts that element's sites, in the structure's order.", "Our list of phases has no other structure of this formula, so none was compared.", "Its gap is called direct or indirect in the zone of the magnetic cell, which is twice as large as the crystal's primitive cell and folds its bands.", "Without a U, the gap in r²SCAN+rVV10 of a compound with moments on an open d shell can be several times too narrow.", "r²SCAN+rVV10 can choose the wrong magnetic order, or give one to a crystal that really has none."], "structure": {"cell": {"a": 12.631, "b": 9.175, "c": 9.185}, "sites": [["Ba", "8d", 0.1761, 0.0089, 0.1157], ["Bi", "4c", 0.4793, 0.25, 0.9724], ["Fe", "4c", 0.4022, 0.25, 0.3293], ["Se", "4c", 0.0052, 0.25, 0.961], ["Se", "4c", 0.2199, 0.25, 0.3857], ["Se", "4c", 0.2802, 0.25, 0.8709], ["Se", "8d", 0.0585, 0.5386, 0.6851]], "relaxed_in": "r²SCAN+rVV10", "before_relaxation": {"source": "a calculated one from the Materials Cloud three-dimensional crystals database, as copied in the data set Massive Atomic Diversity", "space_group": "Pnma", "cell": {"a": 12.472, "b": 9.115, "c": 9.024}, "sites": [["Ba", "8d", 0.1765, 0.0092, 0.1151], ["Bi", "4c", 0.4812, 0.25, 0.9701], ["Fe", "4c", 0.4035, 0.25, 0.3316], ["Se", "4c", 0.0062, 0.25, 0.9551], ["Se", "4c", 0.2196, 0.25, 0.3867], ["Se", "4c", 0.2775, 0.25, 0.87], ["Se", "8d", 0.0574, 0.5372, 0.6884]]}}, "values": {"formation_energy_eV_per_atom": -1.353, "energy_above_hull_meV_per_atom": 0, "cohesive_energy_eV_per_atom": 4.18, "band_gap_eV": 1.11, "gap_is_direct": false, "least_direct_gap_eV": 1.12, "density_g_per_cm3": 5.83, "volume_Å3_per_atom": 29.57, "magnetic_order": "antiferromagnetic", "kind_of_order_is_decided_in_this_method": true, "net_moment_μB_per_formula_unit": 0.0, "formation_energy_with_spin_orbit_eV_per_atom": -1.327, "band_gap_with_spin_orbit_eV": 1.01, "dimensions_of_bonding": 3, "is_polar": false, "nearest_neighbours_Å": {"Fe–Se": 2.32, "Bi–Se": 2.68, "Ba–Se": 3.37}, "neighbours": {"Ba": "8 Se at 3.37 to 3.49 Å [1 more Se at 4.25 Å]", "Bi": "6 Se (3 at 2.68 to 2.79 and 3 at 3.18 to 3.31 Å)", "Fe": "4 Se (1 at 2.32, 1 at 2.36 and 2 at 2.40 Å) [FeSe₄ tetrahedron]", "Se1": "1 Fe at 2.32 Å and 4 Ba (2 at 3.37 and 2 at 3.40 Å)", "Se2": "1 Fe at 2.36 Å, 1 Bi at 3.31 Å and 4 Ba (2 at 3.37 and 2 at 3.44 Å)", "Se3": "1 Bi at 2.68 Å and 4 Ba (2 at 3.38 and 2 at 3.42 Å)", "Se4": "1 Fe at 2.40 Å, 2 Bi at 2.79 and 3.18 Å and 2 Ba at 3.42 and 3.49 Å"}, "shortest_distances_of_other_pairs_Å": {"Bi–Fe": 3.42, "Ba–Fe": 3.68}, "lowest_mixture_of_other_formulas": [{"formula": "BaBi2Se4", "space_group": "P-6", "share_of_atoms": 0.389, "formation_energy_eV_per_atom": -1.04, "structure_is_by_analogy": true}, {"formula": "BaFe2Se4", "space_group": "I4/m", "share_of_atoms": 0.389, "formation_energy_eV_per_atom": -1.012, "structure_is_from": "the Materials Project"}, {"formula": "BaSe", "space_group": "Fm-3m", "share_of_atoms": 0.222, "formation_energy_eV_per_atom": -2.395, "structure_is_from": "the Materials Project"}], "energy_above_that_mixture_meV_per_atom": -23}, "notes_on_the_results": {"notes": ["Through its 8 Se, Ba shares faces with 2 Ba, edges with 3 Ba, 4 Bi and 3 Fe, and corners with 8 Ba. Through its 6 Se, Bi shares edges with 8 Ba, 2 Bi and 1 Fe, and corners with 3 Fe. Through its 4 Se, Fe shares edges with 6 Ba and 1 Bi, and corners with 3 Bi.", "The formation energy is relative to bcc Ba, rhombohedral Bi, ferromagnetic bcc Fe and trigonal Se."]}, "run_times": {"relaxation_and_ground_state": ["The learned potential PET-OMat, first guess at the structure, which DFT may not use (36 atoms): 10 s on 4 vCPUs (AMD EPYC).", "r²SCAN+rVV10 single point, 16 runs: from 18 s (36 atoms, 24 k-points, light settings) to 1.9 min (72 atoms, 12 k-points, spin-polarised, light settings) on 16 vCPUs (AMD EPYC), summing to 16 min.", "r²SCAN+rVV10 relaxation (36 atoms, 24 k-points, spin-polarised, 7 steps): 2.1 min on 16 vCPUs (AMD EPYC).", "r²SCAN+rVV10 single point with band energies, 3 runs (72 atoms, spin-polarised): from 1.9 min (9 k-points, bands at 10 k-points) to 4.5 min (16 k-points, bands at 22 k-points) on 16 vCPUs (AMD EPYC), summing to 11 min.", "r²SCAN+rVV10+SOC single point with band energies (72 atoms, 9 k-points, bands at 10 k-points): 3.0 h on 32 vCPUs (AMD EPYC).", "Together these used 104 vCPU-hours."]}}